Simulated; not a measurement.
{"material": "amorphous SiO₂/largely crystalline HfO₂ with an oxide layer of 75% Li and 25% Sr", "family": "dipole layers between amorphous silica and largely crystalline hafnia", "design": {"dopant": "Sr", "codopant": "Li", "share": 75}, "added_cations_1e14_per_cm2": {"Li": 5.44, "Sr": 1.81}, "method": "Learned potentials made this structure. NEP89 quenched the two films, and PET-MAD relaxed them, and then, with every mass set to 25 u, melted the middle of the stack at 5000 K, held it at 3200 K for 4.5 ps, cooled it to 1400 K in 9 ps and then to 100 K, and relaxed it. r²SCAN at 500 eV (PAW, Γ point, dipole correction) then relaxed it for up to 12 steps, towards 0.12 eV/Å. Atoms tagged 0 stayed where the potentials put them, and those tagged 2 moved as one body. The undoped stacks' and crystalline oxides' values were calculated beforehand in the DFT code, with the same PAW files. A threshold shift is the vacuum step of a blank, which is the same stack with a layer of HfO₂, less this stack's.", "check_against_measurements": "This method missed its check: for six elements, differences between mean shifts were 0.32 V off, where 0.25 was allowed and predicting no change gives 0.44. That supports a large change's direction, and not its size. The other quantities are unchecked. No measured shift was compared for Li. Measured with Sr alone, in other stacks: the most negative of five caps of unknown dose (Kirsch et al., Applied Physics Letters, 2008), whose shifts were 0.25 to 0.6 V in size (Sivasubramani et al., VLSI Symposium 2007).", "limits": "There is no silicon channel, gate metal or fixed charge, and the layer was put at the interface by hand. The potentials have no explicit long-range electrostatics. PET-MAD's energies favour large dipoles more than r²SCAN's do, so it probably exaggerates differences between layers. The slab's free faces can set its gap. The melt's height is fixed by an assumed volume for each oxide, which the added thickness mostly repeats.", "note": "This is one small glass. Its step scatters from glass to glass by 0.6 to 1.2 V, depending on the layer, so only the mean of many is a prediction. A state's shares are as the DFT code divides it among the atoms, and another division would give other shares.", "zero_of_the_shifts": "The blank only adds HfO₂ to HfO₂, which should shift nothing, yet its vacuum step lies 0.26 ± 0.05 V from that of the stack with no layer, for an unknown cause. So the zero of these shifts is unsure by about that much, and those from the blank were mostly more negative than the measured ones.", "threshold_shift_of_all_cells_V": {"mean": -1.035, "standard_error": 0.076, "cells": 128, "mean_from_the_stack_with_no_layer": -0.77}, "r2SCAN": {"vacuum_step_hafnia_less_silica_eV": -0.621, "slab_gap_eV": 4.158, "highest_filled_state_shares": {"Si": 0.0, "O": 0.96, "Hf": 0.04, "Li": 0.0, "Sr": 0.0}, "lowest_empty_state_shares": {"Si": 0.0, "O": 0.41, "Hf": 0.54, "Li": 0.05, "Sr": 0.0}, "threshold_shift_V": -1.461, "largest_force_left_eV_per_angstrom": 0.086, "dopants": {"Li": {"effective_coordination_number": 3.18, "oxygen_bond_angstrom": 1.948, "share_of_its_oxygens_on_Si": 0.47, "share_of_its_oxygens_on_Hf": 0.71}, "Sr": {"effective_coordination_number": 5.13, "oxygen_bond_angstrom": 2.57, "share_of_its_oxygens_on_Si": 0.4, "share_of_its_oxygens_on_Hf": 0.8}}, "Si_O_Si_bridges": 42, "oxygens_on_one_Si": 12, "O_O_bonds": 0}, "structure_from_the_learned_potentials": {"cell_angstrom": [10.5, 10.5, 28.0], "elements": "Si Si Si O O Si O Si O O O O O Si O Si O Si O O O Si O O Si O O O O O Si Si Si O Si Si O Si O O O O Si O Si O O O O O Si Si O O O Si Si O O O Si O O Si O O O O O O O O Hf O O O Hf O O O O O O O O O O O Hf Hf O O O O Hf O Hf Hf Hf Hf Hf O O O O Hf O Hf O Hf Hf O O O O Hf O O Hf O Hf Hf Hf O O Hf Hf O Hf Hf O O O O Hf O O O O O O O O O Li O Li O Li O Li Sr Li O Sr O Li", "tags": "1000001001111010101000100000111111001100000110100011111111101111011010001222122122122221111112211121212112121222112111222112211122122121112212211111111111111", "positions_angstrom": [[3.27, 5.126, 16.985], [4.351, 6.326, 8.87], [2.448, 8.462, 8.022], [2.838, 4.144, 6.182], [7.627, 9.33, 5.324], [5.653, 1.527, 7.771], [5.14, 0.778, 9.129], [7.677, 0.293, 6.018], [6.146, 0.677, 6.452], [2.886, 4.734, 12.637], [8.684, 6.061, 15.204], [3.926, 6.246, 10.444], [0.153, 2.506, 16.967], [7.079, 5.138, 6.124], [4.32, 9.336, 10.84], [1.261, 4.443, 6.431], [2.726, 3.985, 10.13], [0.442, 7.311, 6.372], [2.713, 0.834, 10.304], [1.574, 8.473, 6.638], [0.241, 3.421, 5.63], [9.214, 2.897, 5.946], [6.265, 4.984, 13.871], [8.537, 1.519, 5.287], [8.112, 7.9, 5.954], [5.745, 7.101, 8.712], [7.882, 7.853, 7.575], [10.353, 6.924, 7.823], [0.207, 3.812, 10.603], [2.172, 2.229, 12.396], [0.332, 7.311, 9.366], [10.048, 4.128, 12.058], [5.678, 3.775, 12.952], [9.791, 7.734, 10.543], [7.291, 6.694, 8.564], [4.309, 4.074, 6.86], [2.204, 0.838, 18.361], [4.161, 9.592, 12.488], [3.362, 9.729, 8.369], [4.557, 2.524, 7.172], [8.149, 4.062, 5.562], [8.451, 0.153, 7.436], [8.473, 1.536, 8.304], [9.307, 2.661, 12.176], [3.901, 10.41, 9.707], [7.405, 5.312, 7.716], [1.369, 8.526, 9.236], [3.285, 7.091, 7.936], [7.002, 2.208, 8.374], [9.685, 7.836, 5.52], [1.945, 0.788, 11.723], [2.839, 3.28, 13.437], [7.758, 6.402, 10.034], [1.141, 6.072, 9.991], [7.927, 7.633, 12.493], [8.622, 6.87, 11.292], [9.382, 1.198, 11.363], [9.016, 1.295, 9.803], [9.965, 1.028, 14.329], [4.376, 4.826, 8.294], [3.65, 4.826, 11.182], [5.126, 4.213, 11.484], [9.037, 5.406, 11.935], [1.282, 4.509, 9.626], [0.984, 4.418, 8.051], [2.539, 10.093, 12.668], [0.352, 0.528, 11.536], [9.368, 2.627, 7.544], [0.642, 7.431, 14.208], [7.318, 6.586, 5.389], [1.026, 5.926, 5.794], [5.529, 4.662, 5.934], [6.895, 10.045, 16.7], [3.8, 6.391, 20.89], [6.288, 1.145, 22.649], [3.8, 9.89, 20.892], [3.736, 9.901, 18.471], [6.33, 6.391, 20.692], [1.083, 6.387, 20.714], [2.989, 6.126, 18.246], [6.287, 4.642, 22.647], [3.488, 1.137, 22.71], [4.829, 5.666, 16.63], [8.727, 8.139, 22.713], [1.042, 4.638, 22.67], [6.288, 8.147, 22.642], [9.057, 2.884, 20.898], [4.437, 3.035, 13.745], [6.957, 4.706, 15.807], [5.675, 6.487, 18.433], [4.714, 8.168, 19.102], [6.05, 3.206, 16.694], [7.389, 5.857, 17.465], [6.329, 9.898, 20.688], [2.339, 6.388, 22.293], [8.296, 0.4, 12.233], [1.079, 6.561, 18.621], [1.34, 2.756, 18.58], [10.175, 1.136, 21.193], [0.921, 1.515, 15.495], [7.58, 9.889, 22.277], [2.155, 8.645, 18.1], [1.084, 9.889, 20.712], [4.41, 8.36, 13.468], [5.331, 4.579, 19.087], [2.339, 2.886, 22.293], [6.747, 2.611, 12.751], [10.172, 4.636, 21.195], [8.316, 3.406, 15.193], [7.58, 6.389, 22.28], [2.339, 9.888, 22.293], [9.057, 9.887, 20.896], [10.285, 8.139, 19.099], [4.75, 1.172, 19.07], [6.332, 2.887, 20.69], [5.97, 2.605, 18.534], [2.888, 3.638, 17.561], [10.484, 6.683, 16.922], [7.58, 2.885, 22.279], [3.487, 8.138, 22.709], [4.918, 4.64, 21.174], [0.291, 5.774, 15.017], [8.164, 1.871, 14.022], [1.084, 2.882, 20.711], [3.803, 2.889, 20.894], [8.555, 7.52, 16.832], [0.511, 9.908, 18.149], [0.394, 4.641, 18.99], [4.918, 8.142, 21.171], [4.92, 1.14, 21.173], [6.976, 0.732, 15.085], [1.043, 8.14, 22.67], [8.726, 4.635, 22.711], [2.252, 5.604, 15.781], [10.173, 8.138, 21.195], [9.186, 9.596, 17.138], [7.292, 1.08, 18.078], [1.24, 10.194, 16.123], [1.044, 1.14, 22.67], [8.73, 1.135, 22.712], [7.047, 8.29, 18.025], [9.057, 6.388, 20.901], [3.486, 4.64, 22.708], [5.104, 0.325, 12.801], [7.696, 9.73, 19.348], [0.293, 4.411, 13.443], [9.048, 1.717, 17.82], [4.858, 9.898, 16.824], [7.888, 5.996, 13.49], [10.283, 1.138, 19.1], [6.446, 0.93, 11.759], [2.742, 8.224, 15.27], [5.23, 1.262, 14.344], [7.536, 8.522, 15.382], [9.506, 9.146, 13.721], [2.184, 2.898, 14.835], [6.341, 8.271, 13.728]]}, "structure_after_r2SCAN": {"cell_angstrom": [10.5, 10.5, 28.0], "elements": "Si Si Si O O Si O Si O O O O O Si O Si O Si O O O Si O O Si O O O O O Si Si Si O Si Si O Si O O O O Si O Si O O O O O Si Si O O O Si Si O O O Si O O Si O O O O O O O O Hf O O O Hf O O O O O O O O O O O Hf Hf O O O O Hf O Hf Hf Hf Hf Hf O O O O Hf O Hf O Hf Hf O O O O Hf O O Hf O Hf Hf Hf O O Hf Hf O Hf Hf O O O O Hf O O O O O O O O O Li O Li O Li O Li Sr Li O Sr O Li", "tags": "1000001001111010101000100000111111001100000110100011111111101111011010001222122122122221111112211121212112121222112111222112211122122121112212211111111111111", "positions_angstrom": [[3.337, 4.956, 16.923], [4.351, 6.326, 8.87], [2.448, 8.462, 8.022], [2.838, 4.144, 6.182], [7.627, 9.33, 5.324], [5.653, 1.527, 7.771], [5.171, 0.747, 9.114], [7.677, 0.293, 6.018], [6.146, 0.677, 6.452], [2.926, 4.686, 12.619], [8.753, 5.932, 15.167], [3.942, 6.218, 10.446], [0.218, 2.311, 16.903], [7.079, 5.138, 6.124], [4.343, 9.286, 10.808], [1.261, 4.443, 6.431], [2.752, 3.956, 10.112], [0.442, 7.311, 6.372], [2.779, 0.836, 10.3], [1.574, 8.473, 6.638], [0.241, 3.421, 5.63], [9.214, 2.897, 5.946], [6.325, 4.888, 13.837], [8.537, 1.519, 5.287], [8.112, 7.9, 5.954], [5.745, 7.101, 8.712], [7.882, 7.853, 7.575], [10.353, 6.924, 7.823], [0.238, 3.749, 10.572], [2.184, 2.181, 12.397], [0.345, 7.284, 9.372], [10.071, 4.049, 12.024], [5.721, 3.693, 12.91], [9.802, 7.684, 10.551], [7.291, 6.694, 8.564], [4.309, 4.074, 6.86], [2.274, 0.661, 18.358], [4.173, 9.54, 12.458], [3.362, 9.729, 8.369], [4.557, 2.524, 7.172], [8.149, 4.062, 5.562], [8.451, 0.153, 7.436], [8.473, 1.536, 8.304], [9.33, 2.586, 12.152], [3.935, 10.386, 9.701], [7.405, 5.312, 7.716], [1.377, 8.504, 9.243], [3.285, 7.091, 7.936], [7.002, 2.208, 8.374], [9.685, 7.836, 5.52], [1.978, 0.753, 11.696], [2.876, 3.234, 13.422], [7.76, 6.379, 10.024], [1.156, 6.043, 9.994], [7.948, 7.535, 12.504], [8.639, 6.8, 11.286], [9.412, 1.128, 11.336], [9.024, 1.264, 9.785], [10.011, 0.922, 14.281], [4.376, 4.826, 8.294], [3.686, 4.784, 11.166], [5.16, 4.154, 11.45], [9.057, 5.322, 11.885], [1.306, 4.484, 9.622], [0.984, 4.418, 8.051], [2.55, 10.035, 12.62], [0.398, 0.502, 11.453], [9.368, 2.627, 7.544], [0.688, 7.336, 14.208], [7.318, 6.586, 5.389], [1.026, 5.926, 5.794], [5.529, 4.662, 5.934], [6.892, 9.852, 16.634], [3.87, 6.208, 20.831], [6.357, 0.961, 22.59], [3.87, 9.707, 20.832], [3.788, 9.718, 18.433], [6.399, 6.208, 20.633], [1.152, 6.204, 20.654], [3.076, 5.946, 18.197], [6.356, 4.459, 22.587], [3.558, 0.954, 22.651], [4.905, 5.476, 16.567], [8.797, 7.955, 22.653], [1.112, 4.454, 22.61], [6.357, 7.964, 22.583], [9.126, 2.701, 20.838], [4.474, 2.976, 13.71], [6.995, 4.576, 15.778], [5.732, 6.298, 18.4], [4.785, 7.992, 19.042], [6.127, 3.04, 16.648], [7.446, 5.706, 17.437], [6.399, 9.715, 20.629], [2.409, 6.205, 22.234], [8.339, 0.302, 12.194], [1.159, 6.385, 18.567], [1.398, 2.575, 18.524], [10.244, 0.952, 21.133], [0.998, 1.396, 15.404], [7.65, 9.706, 22.218], [2.227, 8.464, 18.003], [1.153, 9.706, 20.652], [4.437, 8.3, 13.421], [5.396, 4.392, 19.032], [2.408, 2.703, 22.233], [6.777, 2.512, 12.732], [10.241, 4.452, 21.136], [8.36, 3.281, 15.165], [7.65, 6.205, 22.22], [2.408, 9.705, 22.234], [9.126, 9.703, 20.836], [10.366, 7.969, 19.035], [4.828, 0.993, 19.004], [6.401, 2.704, 20.63], [6.056, 2.412, 18.482], [2.935, 3.467, 17.492], [10.54, 6.49, 16.895], [7.649, 2.702, 22.219], [3.557, 7.955, 22.65], [4.988, 4.457, 21.114], [0.354, 5.668, 14.985], [8.204, 1.757, 13.996], [1.154, 2.699, 20.651], [3.872, 2.706, 20.834], [8.622, 7.367, 16.801], [0.587, 9.741, 18.069], [0.466, 4.461, 18.932], [4.987, 7.959, 21.112], [4.989, 0.957, 21.113], [7.035, 0.571, 15.024], [1.113, 7.956, 22.61], [8.796, 4.452, 22.651], [2.322, 5.477, 15.734], [10.242, 7.955, 21.136], [9.324, 9.4, 16.993], [7.355, 0.864, 18.014], [1.377, 10.104, 16.052], [1.113, 0.956, 22.61], [8.799, 0.951, 22.652], [7.134, 8.17, 17.988], [9.127, 6.204, 20.841], [3.556, 4.456, 22.648], [5.086, 0.298, 12.761], [7.763, 9.622, 19.285], [0.337, 4.334, 13.393], [9.117, 1.48, 17.708], [4.875, 9.707, 16.758], [7.95, 5.884, 13.482], [10.33, 0.946, 19.031], [6.488, 0.837, 11.757], [2.821, 8.112, 15.268], [5.289, 1.2, 14.321], [7.533, 8.339, 15.355], [9.504, 9.03, 13.778], [2.226, 2.851, 14.822], [6.354, 8.082, 13.672]]}, "run_times": ["melt and quench of 2 cells with the learned potential PET-MAD, 64 runs (157 atoms): 3,216 to 5,076 s each on 4 vCPUs (AMD EPYC).", "r²SCAN relaxation, 128 runs (157 atoms): 80 to 782 s each on 16 vCPUs (AMD EPYC, Intel Xeon).", "HSE06 single point, 4 runs (157 atoms): 375 to 654 s each on 16 vCPUs (AMD EPYC)."]}